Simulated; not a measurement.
{"material": "amorphous Ge₁₉Te₈₁", "family": "selector and phase-change alloys", "design": {"base": "Te", "second": "Ge", "second_percent": 19, "third": null, "third_percent": 0, "fourth": null, "fourth_percent": 0}, "nominal_atomic_percent": {"Ge": 19.0, "Te": 81.0}, "method": "One cell of this glass, which learned potentials quenched from the melt and DFT then relaxed. One cell's values scatter about the glass's. The melts were cooled under a load, which was chosen to bring six trial glasses near their measured densities. So fast a quench leaves more disorder than a real glass has, and the composition may really crystallise or unmix. VASP then calculated the cells in r²SCAN+rVV10 at one k-point, without spin. A cell counts as relaxed if no force is over 0.15 eV/Å. A learned potential proposes how the ions follow a strain or a field, and directions in which it slides are pinned. That can leave one cell's modulus a fifth too high. The moduli are Voigt's averages, an upper bound. Neighbours are counted within 0.4 Å of the sum of their covalent radii but not across four-membered rings, and their means are over the atoms. The mean bond length averages each kind of bond's median. The formation energy is from the elements' crystals and molecules, whose runs had their own cutoff and k-meshes, with no correction. The electrons' responses are plain r²SCAN's. The spectrum is of independent electrons on a finer mesh, with the empty bands raised by HSE06's shift. Tauc's line is fitted where α is 100,000 to 400,000 per cm. The index is at 1550 nm, from that spectrum alone. The index leaves out the defects' absorption, below the Tauc gap or under 0.25 eV in r²SCAN. A nearly gapless cell's index can be a fifth from the others'.", "check_against_measurements": {"summary": "Against measurements on chalcogenide films and glasses, this method's mean error, and its root-mean-square error in a change, were: density 3% low and 4% (32 cases, and 1 with no value); Young's modulus 14% low and 20% (32 cases); index 7% high and 11% (18 cases); dielectric constant κ 4% high and 24% (8 cases, and 2 with no value); Tauc gap 22% low and 29% (27 cases). Over amorphous materials of all sorts, they were 1% high and 2% for 50 bond lengths, and 1% high and 13% for 53 coordination numbers. Between like materials the Tauc gap did no better than predicting no change. There were too few cases to judge dielectric constant κ. No formation energy or thermal conductivity was compared.", "properties": {"density": {"bar": "met", "least_change_taken_as_resolved": "10%"}, "Young's modulus": {"bar": "missed, with an error in a change of 20%, against a bar of 13% and 44% for predicting no change", "least_change_taken_as_resolved": "22%"}, "refractive index": {"bar": "missed, with an error in a change of 11%, against a bar of 3.5% and 22% for predicting no change", "least_change_taken_as_resolved": "13%"}, "mean bond length": {"bar": "missed, with an error in a change of 2.7% among films, against a bar of 2% and 22% for predicting no change", "least_change_taken_as_resolved": "4%"}, "mean coordination number": {"bar": "missed, with an error in a change of 13% (15% among films), against a bar of 10% and 69% for predicting no change", "least_change_taken_as_resolved": "17%"}}, "failed": {"Tauc gap, between like materials": "an error in a change of 29%, against a bar of 9% and 24% for predicting no change"}}, "atoms_in_the_cell": {"Ge": 19, "Te": 81}, "density_g_per_cm3": 5.548, "youngs_modulus_gpa": 17.241, "mean_coordination": 2.56, "mean_bond_length_angstrom": 2.746, "formation_energy_ev_per_atom": 0.096, "refractive_index": 4.77, "tauc_gap_ev": 0.486, "bulk_modulus_gpa": 16.876, "shear_modulus_gpa": 6.483, "hse06_gap_between_levels_at_gamma_ev": 0.289, "failures": ["It gave no response to a field. Its gap in r²SCAN is under 0.25 eV, which is too narrow for a finite field."], "structure_from_the_learned_potential": {"cubic_cell_side_angstrom": 15.113, "positions_angstrom": {"Ge": [[11.982, 1.577, 2.8], [14.029, 12.83, 11.605], [0.14, 6.143, 1.56], [11.452, 7.232, 6.206], [13.587, 9.637, 9.882], [3.457, 7.196, 11.798], [5.805, 13.996, 9.371], [1.891, 0.813, 8.232], [2.927, 14.718, 12.166], [9.085, 8.227, 13.254], [7.1, 5.554, 14.33], [3.875, 7.879, 3.929], [10.164, 4.325, 4.443], [10.131, 12.228, 3.471], [11.943, 3.26, 7.283], [9.913, 0.426, 5.764], [13.469, 5.868, 9.338], [6.78, 13.677, 12.843], [12.19, 14.877, 8.978]], "Te": [[5.469, 8.228, 6.164], [5.913, 15.008, 6.987], [12.458, 0.765, 5.255], [14.233, 11.623, 4.645], [10.904, 5.529, 8.46], [8.543, 11.703, 1.032], [11.607, 13.691, 11.363], [0.19, 14.069, 6.997], [5.599, 5.471, 6.539], [5.048, 2.174, 14.474], [7.879, 11.47, 11.99], [3.834, 8.962, 8.634], [9.736, 14.124, 7.926], [2.335, 9.249, 14.728], [6.741, 4.825, 1.713], [13.081, 11.044, 2.176], [3.471, 6.432, 14.386], [0.093, 8.304, 11.762], [5.832, 4.279, 12.432], [0.836, 14.903, 4.279], [13.954, 8.068, 7.755], [3.4, 2.255, 2.348], [1.062, 4.863, 3.738], [0.064, 1.739, 10.068], [11.145, 10.624, 10.761], [12.639, 4.843, 4.988], [10.048, 7.929, 10.475], [11.504, 1.759, 13.886], [9.045, 2.846, 6.321], [3.119, 12.583, 6.53], [1.513, 7.221, 5.214], [6.836, 0.49, 11.095], [8.875, 6.529, 4.896], [5.004, 13.948, 3.251], [9.65, 5.728, 13.99], [6.068, 1.426, 2.807], [3.091, 13.828, 9.675], [14.684, 3.764, 7.974], [6.411, 8.143, 14.126], [10.547, 9.678, 0.024], [8.532, 14.477, 3.86], [1.441, 5.983, 10.652], [9.898, 7.981, 2.555], [8.377, 10.454, 4.906], [1.879, 10.108, 7.13], [8.747, 2.062, 13.775], [11.295, 14.537, 1.496], [2.868, 2.133, 12.824], [5.911, 11.789, 6.339], [3.917, 5.053, 2.653], [12.839, 6.808, 12.324], [3.789, 3.156, 9.416], [1.052, 5.062, 14.481], [8.302, 14.513, 14.798], [2.596, 1.738, 5.158], [10.707, 1.89, 9.746], [12.866, 7.817, 14.953], [11.943, 12.302, 6.113], [1.295, 8.607, 2.114], [2.949, 9.738, 11.418], [5.898, 6.864, 10.92], [9.916, 3.095, 2.196], [12.496, 8.297, 3.462], [8.069, 8.417, 8.595], [3.251, 10.441, 3.495], [13.87, 10.89, 13.358], [12.167, 3.254, 11.644], [14.228, 2.378, 1.771], [6.739, 11.553, 9.302], [0.297, 14.843, 12.577], [15.009, 11.811, 9.439], [4.315, 13.114, 13.689], [5.856, 10.904, 2.048], [10.152, 10.035, 6.974], [2.985, 4.953, 7.34], [1.059, 11.824, 14.605], [13.034, 4.863, 0.946], [6.447, 8.154, 1.874], [6.147, 2.481, 8.151], [13.879, 13.621, 1.017], [2.638, 14.036, 1.922]]}}, "structure_relaxed_by_dft": {"cubic_cell_side_angstrom": 15.193, "positions_angstrom": {"Ge": [[11.975, 1.614, 2.88], [14.159, 12.838, 11.658], [0.263, 6.028, 1.584], [11.579, 7.243, 6.191], [13.808, 9.571, 9.906], [3.405, 7.279, 11.838], [5.884, 14.091, 9.424], [2.018, 0.883, 8.308], [2.927, 14.625, 12.319], [9.215, 8.31, 13.352], [7.128, 5.646, 14.346], [3.882, 7.966, 4.067], [10.175, 4.374, 4.494], [10.24, 12.585, 3.212], [11.915, 3.244, 7.354], [9.836, 0.519, 5.892], [13.53, 5.723, 9.452], [6.86, 13.507, 12.973], [12.261, 14.914, 8.951]], "Te": [[5.477, 8.371, 6.289], [5.941, 0.326, 7.227], [12.404, 0.848, 5.394], [14.175, 11.601, 4.737], [10.943, 5.609, 8.475], [8.589, 11.825, 1.046], [11.704, 13.576, 11.277], [0.313, 14.242, 7.142], [5.648, 5.565, 6.392], [5.146, 1.859, 14.7], [7.803, 11.317, 11.977], [3.787, 9.2, 8.735], [9.718, 14.263, 8.039], [2.268, 9.289, 14.767], [6.928, 4.929, 1.652], [13.083, 11.09, 2.257], [3.494, 6.538, 14.422], [0.005, 8.334, 11.98], [5.862, 4.392, 12.398], [0.907, 14.999, 4.033], [14.139, 7.928, 7.863], [3.623, 2.32, 1.935], [1.187, 4.812, 3.783], [0.069, 1.782, 10.067], [11.37, 10.478, 10.635], [12.679, 4.878, 5.008], [10.04, 7.82, 10.567], [11.651, 1.8, 13.855], [8.959, 2.945, 6.367], [2.421, 12.608, 6.164], [1.447, 7.318, 5.173], [6.948, 0.324, 11.324], [8.933, 6.614, 4.985], [4.887, 14.13, 3.505], [9.693, 5.786, 14.095], [6.255, 1.32, 2.904], [3.171, 13.941, 9.783], [14.688, 3.699, 7.956], [6.537, 8.295, 14.097], [10.581, 9.732, 0.067], [8.435, 14.595, 4.004], [1.34, 6.13, 10.703], [9.821, 8.111, 2.631], [8.363, 10.57, 4.917], [1.701, 10.063, 7.153], [8.924, 2.096, 13.945], [11.358, 14.685, 1.452], [3.182, 2.0, 12.772], [6.15, 11.824, 6.226], [4.214, 5.002, 2.571], [12.857, 6.808, 12.499], [3.697, 3.395, 9.497], [1.139, 5.032, 14.557], [8.481, 14.456, 14.841], [2.408, 1.846, 4.966], [10.826, 1.868, 9.785], [12.808, 7.734, 15.17], [11.954, 12.447, 6.235], [1.279, 8.473, 2.064], [3.002, 9.846, 11.542], [5.824, 6.754, 10.911], [9.892, 3.125, 2.228], [12.483, 8.313, 3.35], [8.082, 8.454, 8.756], [3.266, 10.522, 3.607], [13.939, 11.023, 13.542], [12.263, 3.377, 11.63], [14.294, 2.309, 1.886], [6.869, 11.658, 9.1], [0.316, 14.889, 12.606], [0.013, 11.764, 9.514], [4.336, 13.025, 13.844], [5.75, 11.05, 2.146], [10.183, 10.282, 6.979], [3.117, 4.906, 7.16], [1.026, 11.952, 14.865], [13.212, 4.753, 0.894], [6.47, 8.377, 1.741], [6.226, 2.641, 8.74], [13.999, 13.685, 1.129], [2.678, 14.164, 1.829]]}}, "run_times": ["melt and quench on a learned NEP in LAMMPS, and an anneal on PET-MAD-S 1.6, 6 runs (100 atoms): 616 to 664 s each on 4 vCPUs (Intel Xeon).", "r²SCAN+rVV10 relaxation in VASP, 6 runs (100 atoms): 676 to 3,062 s each on 16 vCPUs (AMD EPYC, Intel Xeon).", "r²SCAN response to a field in VASP, with no result, 3 runs: 84 to 164 s each on 16 vCPUs (AMD EPYC, Intel Xeon).", "r²SCAN+rVV10 elastic constants in VASP, 6 runs (100 atoms): 1,076 to 1,647 s each on 16 vCPUs (AMD EPYC, Intel Xeon).", "HSE06 levels in VASP, 4 runs (100 atoms): 221 to 251 s each on 16 vCPUs (Intel Xeon).", "r²SCAN optical spectrum in VASP, 4 runs (100 atoms): 482 to 752 s each on 16 vCPUs (AMD EPYC, Intel Xeon).", "r²SCAN response to a field in VASP (100 atoms): 3,636 s on 16 vCPUs (AMD EPYC).", "r²SCAN+rVV10 force constants in VASP (100 atoms): 693 s on 16 vCPUs (Intel Xeon)."]}